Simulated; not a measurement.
{"formula": "ZnBeTe2", "space_group": "P3m1", "property": "effective masses", "method": {"name": "r²SCAN+rVV10 without spin–orbit coupling or phonons, as the bare bands' conductivity masses, averaged over each edge's carriers at 300 K", "program": "The DFT code and BoltzTraP2 26.3.1", "known_error": "In our tests against HSE06 with spin–orbit coupling, r²SCAN's mean masses were 8% off for the electrons of 12 semiconductors and 13% off for the holes of nine, which were mostly too light."}, "notes": ["A carrier's mass is the harmonic mean over directions.", "The distance to the next band is the least at one k-point, among the states within 0.1 eV of the edge.", "Spin–orbit coupling on its heavy atoms can change the masses markedly.", "Spin–orbit coupling splits a degenerate valence top, and can make the holes' density-of-states mass lighter.", "Coordinates of k are in the reciprocal axes of the conventional cell.", "The remaining notes are on the crystal's structure and ground state.", "The gap in r²SCAN+rVV10 is typically 20 to 30% too narrow, by our tests.", "With spin–orbit coupling a gap in r²SCAN+rVV10 is usually too narrow, so it needn't be nearer the real one than the gap without."], "structure": {"cell": {"a": 4.13, "c": 6.838}, "sites": [["Zn", "1a", 0, 0, 0], ["Be", "1b", "1/3", "2/3", 0.495], ["Te", "1a", 0, 0, 0.3829], ["Te", "1b", "1/3", "2/3", 0.8527]], "relaxed_in": "r²SCAN+rVV10", "starting_structure": "a calculated one from the Alexandria database"}, "values": {"electron_mass_mₑ": 0.39, "electron_masses_by_direction_mₑ": {"in the ab plane": 0.36, "along c": 0.46}, "electron_density_of_states_mass_mₑ": 1.5, "effective_density_of_conduction_states_at_300_K_per_cm3": 4.8e+19, "conduction_bottom_at": "near k = (0.44, 0, 0.37)", "distance_to_the_next_conduction_band_eV": 0.54, "hole_mass_mₑ": 0.66, "hole_masses_by_direction_mₑ": {"in the ab plane": 0.55, "along c": 1.1}, "hole_density_of_states_mass_mₑ": 1.1, "effective_density_of_valence_states_at_300_K_per_cm3": 2.9e+19, "valence_top_at": "Γ", "distance_to_the_next_valence_band_eV": 0.0}, "ground_state": {"method": "r²SCAN+rVV10", "program": "dft", "energy_above_hull_meV_per_atom": 34, "magnetic_order": "none"}, "notes_on_the_results": {"notes": ["Two bands meet at the valence top, to within 5 meV."]}, "run_times": {"this_property": ["r²SCAN+rVV10 single point with band energies, 5 runs (4 atoms, 144 k-points): from 6 s (bands at 72 k-points) to 11 s (bands at 320 k-points) on 4 vCPUs (AMD EPYC), summing to 44 s.", "BoltzTraP2, band interpolation and Boltzmann transport (4 atoms, 4 bands, 547 irreducible k-points): 10 s on 4 vCPUs (AMD EPYC).", "Together these used 3.6 vCPU-minutes."]}}